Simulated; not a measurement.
{"formula": "Pb3Bi2S6", "space_group": "Cmcm", "property": "the elastic constants, and the bulk, shear and Young's moduli, in HSE06+D3", "method": {"name": "small strains in HSE06, starting from the crystal as relaxed in HSE06+D3", "program": "dft", "run_in": "HSE06+D3", "as_run": ["The DFT code strained the relaxed crystal in HSE06+D3. Its stresses are corrected for a coarse k-mesh by runs of r²SCAN+rVV10."], "in_general": "The crystal is relaxed in HSE06, with D3 dispersion if its ground state is in HSE06+D3 or has layers, chains or molecules, and strained slightly along each independent direction, in its magnetic order. Each cell's atoms are relaxed on a coarse k-mesh, and r²SCAN's change of stress on a fine one corrects for that, except in magnetic, correlated or nearly gapless insulators. The moduli are Hill's means at 0 K. The DFT code relaxes the crystal and each strained cell's atoms, and gives the stresses. Our own scripts combine them and fit the constants.", "caveats": ["The real crystal has Pb and Bi mixed almost equally on two sites. This is an ordered model of it, with Bi on the one that it seems to prefer."]}, "notes": ["The DFT code strained the relaxed crystal in HSE06+D3. Its stresses are corrected for a coarse k-mesh by runs of r²SCAN+rVV10."], "caution": "Some of these results are doubtful; see the notes after them.", "structure": {"cell": {"a": 4.036, "b": 13.214, "c": 20.436}, "sites": [["Pb", "4c", 0, 0.1807, 0.25], ["Bi", "8f", 0, 0.0833, 0.6337], ["Pb", "8f", 0, 0.356, 0.5462], ["S", "4a", 0, 0, 0], ["S", "4c", 0, 0.8296, 0.25], ["S", "8f", 0, 0.2746, 0.1048], ["S", "8f", 0, 0.4491, 0.6652]], "relaxed_in": "HSE06+D3", "starting_structure": "a guess, made by exchanging Pb and Bi on two sites of an entry of the Crystallography Open Database"}, "values": {"bulk_modulus_in_HSE06+D3_in_GPa": null, "shear_modulus_in_HSE06+D3_in_GPa": null, "Young's_modulus_in_HSE06+D3_in_GPa": null}, "notes_on_the_results": {"notes": ["Stiffness: a strain of about 1% moves atoms by up to 0.19 Å, too far for the stresses to be taken as linear in it, so there are no reliable elastic constants. The crystal is very soft along that motion, or unstable. Atoms of the site S3 move furthest, one of them roughly along [01−1], under the strain ε₁ = −1%, ε₄ = −1.5% (x along a and y in the plane of a and b).", "A linear fit to the stresses all the same gives, in GPa, C₁₁ = 112, C₁₂ = 50.2, C₁₃ = 39.0, C₂₂ = 79.0, C₂₃ = 40.3, C₃₃ = 99.2, C₄₄ = −1.8, C₅₅ = 24.3, C₆₆ = 45.2 (atoms relaxed under strains of about 1%, x along a and y in the plane of a and b). By those the crystal would be mechanically unstable. These numbers may be far off, and don't count as results."]}, "run_times": {"this_calculation": ["r²SCAN+rVV10 relaxation in a fixed cell for the elastic constants, 7 runs (22 atoms, 120 k-points): from 37 s to 2.1 min (both of those: 7 steps) on 16 vCPUs, summing to 9.2 min.", "HSE06+D3 relaxation in a fixed cell for the elastic constants, 6 runs (22 atoms, 12 k-points): from 35 s to 69 s (both of those: 7 steps) on 16 vCPUs, summing to 4.9 min.", "r²SCAN+rVV10 single point for the elastic constants, 6 runs (22 atoms, 12 k-points): 8 to 10 s each on 4 vCPUs (AMD EPYC), summing to 51 s.", "r²SCAN+rVV10 single point for the elastic constants, 6 runs (22 atoms, 120 k-points): 10 to 39 s each on 16 vCPUs, summing to 2.2 min.", "Together these used 4.4 vCPU-hours."]}}